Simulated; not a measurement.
{"formula": "C17H15N3O4S", "space_group": "P-1", "property": "point defect", "of": {"defect": "S vacancy"}, "method": {"name": "r²SCAN+rVV10 supercell at one k-point, searched from several starting structures in PBEsol, corrected for its size, and set against HSE06's band edges", "program": "VASP 6.6.1, with our DFT code for the band edges and the permittivity, and pydefect 0.10.1 for the correction", "known_error": "Seven anion vacancies' levels were 0.6 eV from measured ones on average; formation energies were 0.5 eV off for Schottky and Frenkel pairs, nearly all in halides, and a like calculation of neutral oxygen vacancies was 0.8 eV off."}, "notes": ["Charges from +2 to −2 were calculated, in a supercell of 160 atoms whose images lie 9.9 Å apart. There, at one mean-value k-point, away from Γ, VASP relaxed 16 defect structures with PBEsol, and then, with r²SCAN+rVV10, the best at each charge that the defect held. A relaxation stops, often at its first step in the second functional, once it is predicted to gain under 4 meV more in the first or 8 meV in the second, and that gain is counted. One that runs out of steps may have up to 50 meV left. The size correction (after Kumagai and Oba) uses a static permittivity of 2.9 to 4.4 by axis.", "Only the nearest neighbours are listed, so longer bonds may be left out.", "The remaining notes are on the crystal's structure and ground state.", "In a crystal of molecules, the gap in r²SCAN+rVV10 was typically 35 to 45% narrower than by G₀W₀ in our tests."], "caution": "Some of these results are doubtful; see the notes after them.", "values": {"stable_charges": null, "transition_levels": null, "formation_energy_with_fermi_level_at_valence_band_top_eV": null, "formation_energy_with_fermi_level_in_mid_gap_eV": null}, "structure": {"cell": {"a": 7.159, "b": 9.186, "c": 12.96, "alpha": 67.66, "beta": 85.75, "gamma": 73.79}, "sites": [["C", "2i", 0.0143, 0.2734, 0.2995], ["C", "2i", 0.0929, 0.1124, 0.3527], ["C", "2i", 0.0783, 0.6198, 0.643], ["C", "2i", 0.185, 0, 0.2951], ["C", "2i", 0.2084, 0.3857, 0.6145], ["C", "2i", 0.2077, 0.7996, 0.9095], ["C", "2i", 0.2216, 0.5253, 0.5205], ["C", "2i", 0.2678, 0.3507, 0.9862], ["C", "2i", 0.2791, 0.2278, 0.6157], ["C", "2i", 0.2791, 0.288, 0.9029], ["C", "2i", 0.3124, 0.5082, 0.4256], ["C", "2i", 0.3692, 0.2118, 0.521], ["C", "2i", 0.3862, 0.3494, 0.4293], ["C", "2i", 0.3794, 0.8345, 0.058], ["C", "2i", 0.3865, 0.7719, 0.9745], ["C", "2i", 0.4346, 0.3198, 0.0474], ["C", "2i", 0.4548, 0.1936, 0.8809], ["H", "2i", 0.0911, 0.0599, 0.4432], ["H", "2i", 0.0224, 0.3278, 0.2099], ["H", "2i", 0.1035, 0.9101, 0.3084], ["H", "2i", 0.0794, 0.872, 0.9357], ["H", "2i", 0.1303, 0.4222, 1.0033], ["H", "2i", 0.1931, 0.0658, 0.2056], ["H", "2i", 0.2243, 0.8611, 0.8202], ["H", "2i", 0.185, 0.682, 0.9205], ["H", "2i", 0.2649, 0.121, 0.686], ["H", "2i", 0.3314, 0.9297, 0.3307], ["H", "2i", 0.2413, 0.9056, 0.0756], ["H", "2i", 0.3274, 0.6122, 0.3528], ["H", "2i", 0.4274, 0.0916, 0.5186], ["H", "2i", 0.427, 0.3693, 0.1118], ["H", "2i", 0.4622, 0.1426, 0.8173], ["O", "2i", 0.0534, 0.183, 0.8153], ["O", "2i", 0.0922, 0.57, 0.1395], ["O", "2i", 0.4582, 0.8161, 0.6654], ["O", "2i", 0.4779, 0.5575, 0.7422], ["N", "2i", 0.1145, 0.4475, 0.6928], ["N", "2i", 0.1403, 0.6659, 0.541], ["N", "2i", 0.49, 0.3236, 0.3341], ["S", "2i", 0.0689, 0.3296, 0.8248]], "relaxed_in": "r²SCAN+rVV10", "starting_structure": "a measured one from the Crystallography Open Database"}, "ground_state": {"method": "r²SCAN+rVV10", "program": "our DFT code", "energy_above_hull_meV_per_atom": 319, "magnetic_order": "none"}, "notes_on_the_results": {"notes": ["The band edges are HSE06's, by our DFT code, 2.9 eV apart. Aligned by the mean electrostatic potential, HSE06's valence-band top lies 0.32 eV below r²SCAN+rVV10's, and its conduction-band bottom 0.43 eV above r²SCAN+rVV10's, whose gap is 2.18 eV with the supercell's settings. Unless it is said below, a deep level stays put while those edges move, so its depth changes by that edge's shift.", "The defect's levels aren't settled, since at a charge of +2 and −2 a run didn't finish or didn't settle.", "The study goes on without counting those runs of the defect, so none of the numbers below is settled. As the Fermi level rises through the gap, the defect's charge goes from +1 to 0, then −1. (+1/0) lies 0.20 eV above the valence-band top and 2.73 eV below the conduction-band bottom. (0/−1) lies 1.89 eV above the valence-band top and 1.04 eV below the conduction-band bottom.", "At a charge of 0, one O atom nearby moves 2.1 Å, into the empty site, and then has 1 C at 1.28 Å, while one other O atom moves 1.6 Å, and 4 atoms have between them formed 1 N–O bond of 1.28 Å and 1 C–O bond of 1.28 Å. At a charge of −1, with one unpaired electron and 65% of the atoms' spin on two O and two C, one O atom nearby moves 2.2 Å, into the empty site, and then has 1 C at 1.28 Å, while one other O atom moves 2.1 Å, and 4 atoms have between them formed 1 C–O bond of 1.28 Å and 1 N–O bond of 1.30 Å. At a charge of +1, with one unpaired electron and 35% of the atoms' spin on one O and one N, one O atom nearby moves 2.3 Å, into the empty site, and then has 1 C at 1.25 Å, while one other O atom moves 1.8 Å, and 4 atoms have between them formed 1 C–O bond of 1.25 Å and 1 N–O bond of 1.25 Å.", "Formation energy, not settled: 3.26 eV with the Fermi level in mid-gap (3.06 eV at the valence-band top and 2.22 eV at the conduction-band bottom), with a chemical potential, counted from the element at 0 K, of −0.09 eV for S, in equilibrium with elemental C, solid H₂O from the Materials Project, solid (NH₄)₂S₅ from the Materials Project, solid (NH₄)₂S from OQMD and solid (NH₄)₂CO₃·H₂O from OQMD. By these energies the crystal can't form from H₂, N₂ and O₂ at 1000 K and 1 bar (−0.71 eV for H, −1.03 eV for N and −1.10 eV for O), so, of the growths that its competing phases allow, the one that needs the least of those gases is taken, whether or not it is the best. These energies put the crystal 319 meV per atom above its competing phases of other formulas, so it is taken as level with them, which narrows the chemical potentials' range or fixes them.", "At a charge of −1 the defect can capture a hole from the valence-band top, which frees 1.89 eV. Its luminescence isn't settled, since its levels aren't, so these numbers are only for information. The atoms then move, by 5.6 amu^½ Å in mass-weighted distance, and give 0.38 eV to phonons, so the emission peaks at 1.51 eV. Of that relaxation, 0.07 eV is the correction for the cell's size, mostly for the ions' polarisation beyond it. The motion and its forces are only those within the cell. By the forces that set off that motion, the phonons' mean energy is 74 meV, and so the Huang–Rhys factor is 5.1. That makes the band 0.40 eV wide at half its height in the cold, and 0.42 eV at 300 K. The two states' parabolas cross 1.5 eV up, which is the classical barrier to capture without light. Any error in HSE06's gap passes into these energies.", "At a charge of +2 and −2 at least one starting structure didn't settle, or rearranged the whole cell, and is left out.", "The remaining notes are on the crystal's structure and ground state.", "Its volume ends 9% smaller than in the measured structure from which it began. The calculation leaves out thermal and zero-point expansion."]}, "run_times": {"this_property": ["Our DFT code, r²SCAN single point, 2 runs (80 atoms): 23 s (18 k-points) and 38 s (64 k-points) on 16 vCPUs (Intel Xeon).", "Our DFT code, r²SCAN single point with band energies, 4 runs (80 atoms): from 25 s (24 k-points, bands at 4 k-points) to 46 s (18 k-points, bands at 15 k-points) on 16 vCPUs (Intel Xeon), summing to 2.5 min.", "Our DFT code, HSE06 single point with band energies (80 atoms, 12 k-points, bands at 2 k-points): 5.9 min on 32 vCPUs (Intel Xeon).", "Our DFT code, r²SCAN DFPT Γ-point phonons, permittivity and Born charges with their ground state (80 atoms, 24 k-points, further k-points of its own for the field's response): 11 min on 16 vCPUs (Intel Xeon).", "pydefect, finite-size charge corrections, 21 runs: 2 to 4 s each on 4 vCPUs, summing to 46 s.", "Its runs, timed or not, include those on the perfect crystal, and any on an element, but not those behind its hull of competing phases."]}}